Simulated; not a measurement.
{"formula": "AgTa3O8", "space_group": "P2_1/c", "property": "orbital make-up of the electronic states", "method": {"name": "r²SCAN, with Löwdin's projections of the states", "program": "our DFT code", "known_error": "In our tests on 61 crystals, our DFT code and VASP agreed within 0.05 eV on a centre and 1 point on a share nine times in ten, but another choice of orbitals often changes a share by 10 to 60% of itself, and typically moves a centre by 0.1 eV, or by 0.3 for an early metal's d and 0.7 for a metal's p."}, "notes": ["Our DFT code projects the states on free atoms' orbitals, made orthogonal by Löwdin's method, and our own script averages over energy, so counts and shares are approximate.", "A shell's centre is the mean energy of the middle 80% of its filled states, over all its element's atoms, and its marks are the means around their 10% and 90% points. Its count includes its share of the bonds, so a formally empty shell has one too.", "What a shell has below the lowest energy that is counted, as in the 2s bands of N, O and F, is left out, so its count can be short.", "Energies are from the valence-band top, and states are counted down to −12 eV. A shell may have gaps between its marks, so its centre is a mean and needn't be a level. Weight in a distant band can pull a mark far out, and the centre too.", "The shares of the highest filled and the lowest empty state are means over any states that are degenerate with them. Those within 0.3 eV can differ, since a flatter band nearby can outweigh that state.", "The rest of the states lies in shells that aren't named, such as most elements' outer s, or in no orbital, as between the atoms. Most metals' empty p shells aren't projected on, so their neighbours' counts and shares take in part of that weight.", "These states are calculated without spin–orbit coupling, which would split Ta 5d.", "The remaining notes are on the crystal's structure and ground state.", "r²SCAN puts Cu's and Ag's filled d levels too high, so such a compound's gap is typically 0.8 to 1.5 eV too narrow, and can close."], "structure": {"cell": {"a": 7.689, "b": 5.195, "c": 15.689, "beta": 107.27}, "sites": [["Ag", "4e", 0.2252, 0.2387, 0.0762], ["Ta", "4e", 0.0031, 0.7325, 0.1656], ["Ta", "4e", 0.2603, 0.736, 0.4174], ["Ta", "4e", 0.4937, 0.7393, 0.1666], ["O", "4e", 0.0264, 0.5401, 0.4022], ["O", "4e", 0.0768, 0.5955, 0.7818], ["O", "4e", 0.1445, 0.0411, 0.4415], ["O", "4e", 0.2299, 0.642, 0.1571], ["O", "4e", 0.2867, 0.0896, 0.8437], ["O", "4e", 0.3697, 0.6437, 0.5355], ["O", "4e", 0.435, 0.0603, 0.2235], ["O", "4e", 0.4508, 0.5781, 0.8901]], "relaxed_in": "r²SCAN", "starting_structure": "a calculated one from the Alexandria database"}, "values": {"filled_shells": {"Ag 4d": {"electrons_per_atom": 9.9, "centre_eV": -1.17, "lower_mark_eV": -3.4, "upper_mark_eV": -0.2}, "Ta 5d": {"electrons_per_atom": 2.3, "centre_eV": -4.91, "lower_mark_eV": -6.4, "upper_mark_eV": -2.5}, "O 2p": {"electrons_per_atom": 4.9, "centre_eV": -3.69, "lower_mark_eV": -6.0, "upper_mark_eV": -1.7}}, "shares_within_0.3_eV_of_the_valence_band_top_percent": {"Ag 4d": 66, "O 2p": 28, "Ta 5d": 4, "the rest": 2}, "shares_within_0.3_eV_of_the_conduction_band_bottom_percent": {"Ta 5d": 88, "O 2p": 9, "Ag 4d": 1, "the rest": 3}, "shares_of_the_highest_filled_state_percent": {"Ag 4d": 62, "O 2p": 35, "Ta 5d": 2, "the rest": 2}, "shares_of_the_lowest_empty_state_percent": {"Ta 5d": 91, "O 2p": 6, "Ag 4d": 1, "the rest": 3}}, "ground_state": {"method": "r²SCAN", "program": "our DFT code", "energy_above_hull_meV_per_atom": 14, "magnetic_order": "none"}, "run_times": {"this_property": ["Our DFT code, r²SCAN single point with density of states (48 atoms, 60 k-points, 352-point k-mesh for the density of states): 2.7 min on 16 vCPUs (AMD EPYC)."]}}